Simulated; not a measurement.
{"formula": "Y2AlSn", "space_group": "P2_1/m", "property": "relaxed structure and formation energy", "method": {"name": "r²SCAN", "program": "dft", "known_error": "On alloys and other crystals with few anions or none in our tests, it missed measured formation enthalpies by 0.05 eV per atom and volumes by 1.5% on average. Its competing phases and elements may have used any of our builds. Put on one zero, their energies agreed within 0.13 meV per atom in nine of ten, but about one magnetic run in fifty ended in another state."}, "notes": ["A learned potential took the relaxation's first steps, and DFT finished it. No distortion of lower symmetry was looked for, except any that an order of spins or orbitals brings, so the crystal may be unstable against one.", "The values with spin–orbit coupling rest on a further run, with no atom moved. All the others leave it out.", "The hull is built from a list of measured and predicted phases of these elements, in the same method. Most of those were relaxed by a learned potential and then loosely by DFT, which in a few left the potential's cell as it was.", "In our tests the cohesive energies of 22 transition metals missed by 0.4 eV per atom on average, and a compound carries its elements' errors in proportion.", "The states at the Fermi level are averaged over about 0.1 eV.", "A label such as Y1 counts that element's sites, in the structure's order.", "The formation energy is relative to hcp Y (ferromagnetic in r²SCAN, unlike the real metal; the moments lower that metal by about 40 meV per Y atom), fcc Al and grey Sn.", "Our list of phases has no other structure of this formula, so none was compared.", "r²SCAN puts grey tin, the reference for Sn, about 0.1 eV per atom too far below white tin, the metal (against the real difference in Mehl et al., arXiv:2010.07168). So a metal's formation energy can be about 0.1 eV too high for each Sn atom, as our fit to measured intermetallics also finds, with a wide scatter. That changes its energy above the hull only where elemental Sn is a competing phase."], "values": {"formation_energy_eV_per_atom": -0.708, "energy_above_hull_meV_per_atom": 58, "cohesive_energy_eV_per_atom": 4.48, "band_gap_eV": 0.0, "states_at_fermi_level_per_eV_per_atom": 0.65, "unenhanced_sommerfeld_coefficient_mJ_per_K2_per_mol_of_atoms": 1.54, "density_g_per_cm3": 5.09, "volume_Å3_per_atom": 26.38, "magnetic_order": "none", "formation_energy_with_spin_orbit_eV_per_atom": -0.709, "band_gap_with_spin_orbit_eV": 0.0, "states_at_fermi_level_with_spin_orbit_per_eV_per_atom": 0.65, "dimensions_of_bonding": 3, "is_polar": false, "nearest_neighbours_Å": {"Al–Sn": 2.77, "Y–Al": 3.11}, "neighbours": {"Y1": "3 Al (2 at 3.11 and 1 at 3.34 Å), 4 Sn (3 at 3.16 and 1 at 3.30 Å) and 2 Y at 3.70 Å", "Y2": "4 Al (3 at 3.12 and 1 at 3.38 Å), 3 Sn (2 at 3.17 and 1 at 3.33 Å) and 6 Y (2 at 3.78, 2 at 3.89 and 2 at 3.96 Å)", "Al": "2 Sn at 2.77 Å (98° apart) and 7 Y at 3.11 to 3.38 Å", "Sn": "2 Al at 2.77 Å (98° apart) and 7 Y at 3.16 to 3.33 Å"}, "lowest_mixture_of_other_formulas": [{"formula": "YAl2", "space_group": "Fd-3m", "share_of_atoms": 0.375, "formation_energy_eV_per_atom": -0.581, "structure_is_from": "the Materials Project"}, {"formula": "Y5Sn3", "space_group": "P6_3/mcm", "share_of_atoms": 0.333, "formation_energy_eV_per_atom": -0.866, "structure_is_from": "the Materials Project"}, {"formula": "Y4Sn3", "space_group": "I-43d", "share_of_atoms": 0.292, "formation_energy_eV_per_atom": -0.887, "structure_is_by_analogy": true}], "energy_above_that_mixture_meV_per_atom": 58}, "structure": {"cell": {"a": 6.037, "b": 4.18, "c": 8.774, "beta": 107.6}, "sites": [["Y", "2e", 0.2008, 0.25, 0.428], ["Y", "2e", 0.7149, 0.25, 0.9333], ["Al", "2e", 0.1286, 0.25, 0.7903], ["Sn", "2e", 0.6275, 0.25, 0.2901]], "relaxed_in": "r²SCAN", "before_relaxation": {"source": "a calculated one from the Alexandria database", "space_group": "P2_1/m", "cell": {"a": 6.048, "b": 4.195, "c": 8.764, "beta": 107.87}, "sites": [["Y", "2e", 0.2013, 0.25, 0.4274], ["Y", "2e", 0.7165, 0.25, 0.9333], ["Al", "2e", 0.1279, 0.25, 0.7909], ["Sn", "2e", 0.6268, 0.25, 0.2901]]}}, "notes_on_the_results": {"notes": ["No lower state came from starting with parallel or opposed spins. The first, coarse run had moments, which died in the relaxation."]}, "run_times": {"relaxation_and_ground_state": ["The learned potential PET-MAD, first guess at the structure, which DFT may not use (8 atoms): 11 s on 4 vCPUs (Intel Xeon).", "r²SCAN single point, 9 runs (8 atoms): from 12 s (168 k-points, light settings) to 69 s (150 k-points, spin-polarised, light settings) on 4 vCPUs (Intel Xeon), summing to 5.9 min.", "r²SCAN single point, 3 runs: from 7 s (16 atoms, 75 k-points, spin-polarised, light settings) to 12 s (8 atoms, 420 k-points) on 16 vCPUs, summing to 26 s.", "r²SCAN relaxation, 2 runs (8 atoms, 200 k-points, spin-polarised, 5 steps): 32 to 44 s each on 16 vCPUs (Intel Xeon).", "r²SCAN single point with band energies (8 atoms, 240 k-points, bands at 306 k-points): 7 s on 16 vCPUs (AMD EPYC).", "r²SCAN single point with density of states (8 atoms, 96 k-points, 768-point k-mesh for the density of states): 10 s on 16 vCPUs (AMD EPYC).", "r²SCAN+SOC single point with density of states (8 atoms, 96 k-points, 768-point k-mesh for the density of states): 26 s on 16 vCPUs (Intel Xeon).", "Together these used 63 vCPU-minutes."]}}